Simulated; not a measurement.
{"formula": "CsTl3(SeO3)2", "space_group": "P-3", "property": "refractive index and optical absorption", "method": {"name": "r²SCAN by independent particles, moved to HSE06's gap, without excitons, local fields, phonons or spin–orbit coupling", "program": "dft", "known_error": "In our tests on 54 crystals with direct gaps over 1.2 eV, it missed the refractive index measured below the gap by 3% on average, while Abbe numbers were about a quarter too high, and absorption near the edge was often only half the measured."}, "notes": ["If p, d or f levels of Tl form a band edge, spin–orbit coupling mixes them, which can shrink the spread between polarisations.", "The onsets share the error of HSE06's gap. In our tests on 56 compounds of Tl, Pb or Bi, HSE06 without spin–orbit coupling missed the measured gap by 0.5 eV on average, and was usually too wide.", "Coordinates of k are in the reciprocal axes of the conventional cell.", "The remaining notes are on the crystal's structure and ground state.", "The gap in r²SCAN is typically 20 to 30% too narrow, by our tests.", "With spin–orbit coupling a gap in r²SCAN is usually too narrow, so it needn't be nearer the real one than the gap without."], "caution": "Some of these results are doubtful; see the notes after them.", "values": {"refractive_index_at_long_wavelengths": 2.0, "electronic_permittivity": 4.0, "refractive_index_at_589_nm": 2.07, "refractive_index_at_589_nm_by_polarisation": {"across c": 2.09, "along c": 2.02}, "birefringence_at_long_wavelengths": 0.069, "birefringence_at_589_nm": 0.064, "abbe_number": 20, "onset_of_direct_absorption_at_1_per_μm_eV": 4.11, "onset_above_band_gap_eV": 0.25, "onset_of_direct_absorption_at_10_per_μm_eV": 4.4, "direct_absorption_at_589_nm_per_μm": 0, "efficiency_of_an_ideal_solar_cell_0.5_μm_thick_by_direct_absorption_percent": 0.0}, "structure": {"cell": {"a": 6.299, "c": 7.525}, "sites": [["Cs", "1a", 0, 0, 0], ["Tl", "1b", 0, 0, 0.5], ["Tl", "2d", "1/3", "2/3", 0.1588], ["Se", "2d", "1/3", "2/3", 0.6442], ["O", "6g", 0.1107, 0.4048, 0.7404]], "relaxed_in": "r²SCAN", "starting_structure": "a calculated one, made by putting other elements into a structure from the Materials Project or the Crystallography Open Database and relaxing it with the learned potential PET-OMat"}, "ground_state": {"method": "r²SCAN", "program": "dft", "energy_above_hull_meV_per_atom": 40, "magnetic_order": "none"}, "notes_on_the_results": {"notes": ["Every transition is moved up by 0.67 eV, which makes the least direct gap 4.11 eV, as in HSE06. The band gap in HSE06 is 3.85 eV, and without phonons nothing is absorbed between the two.", "The transition across r²SCAN's least direct gap, at a point near k = (0.14, 0, 0), is allowed: its Kane energy 2|p|²/m is 1.27 eV, as a mean over polarisations (0.03 across c and 3.7 along c).", "Some polarisation reaches 1 per μm at 4.11 eV, and at 4.28 eV all of them do, a spread of 0.17 eV. By axis, it is first reached at 4.28 eV across c and 4.11 eV along c.", "Up to 11 eV, the mean ε₂, smoothed by 0.1 eV, has peaks of 5.8 at 5.9 eV, 4.6 at 6.8 eV, 4.7 at 8.4 eV and 3.3 at 10.0 eV.", "Spin–orbit coupling, which is left out, narrows the least direct gap by 0.37 eV, and may move the onsets by as much."]}, "run_times": {"this_property": ["HSE06 single point with band energies (12 atoms, 18 k-points, bands at 4 k-points): 19 s on 16 vCPUs (Intel Xeon).", "r²SCAN single point with independent-particle optics (12 atoms, 81 k-points, 108 bands, k·p interpolation between the k-points): 59 s on 4 vCPUs (Intel Xeon).", "r²SCAN single point with independent-particle optics (12 atoms, 81 k-points, 1 k-point for the optics, 23 empty bands): 21 s on 4 vCPUs (Intel Xeon).", "Together these used 10 vCPU-minutes."]}}